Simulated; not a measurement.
{"formula": "Cs2PtBr6", "space_group": "Fm-3m", "property": "Seebeck coefficient against doping and temperature", "of": {"carriers": "electrons"}, "method": {"name": "Boltzmann equation at a constant relaxation time, on r²SCAN's bands with spin–orbit coupling and without rVV10", "program": "Our DFT code and BoltzTraP2 26.3.1", "known_error": "In our only tests with gaps over 1 eV in r²SCAN, on three oxides and TiCoSb, whose gaps reach 2.2 eV, it fell short of all 14 measured coefficients, typically by a third."}, "notes": ["BoltzTraP2 interpolated the bands from 47 k-points that symmetry leaves distinct, and misses further points near the edges by about 3 meV.", "Each mass is that of one parabolic band with as many electrons and the same conductivity or Seebeck coefficient.", "While one sign of carrier conducts, the coefficient depends on how the relaxation time changes with energy, and not on its length. The second set of values has scattering in proportion to the density of states, which in doped crystals missed measurements by more, nearly always falling short, and sometimes had the wrong sign.", "The highest power factor is sought among the dopings of 10¹⁷ to 10²¹ per cm³ that give the coefficient the carriers' own sign, and leave the Fermi level within 0.5 eV of the gap.", "Doping only moves the Fermi level in the static crystal's bands, which is crude at 10²¹ per cm³. Phonon drag and polarons are left out, and whether the crystal can be so doped or so heated isn't calculated.", "The remaining notes are on the crystal's structure and ground state.", "In our tests on compounds of Rh, Ir, Pd, Pt or Au with oxygen or a halogen, the gap in r²SCAN+rVV10 was typically 30 to 50% narrower than HSE06's, which may itself be too wide."], "structure": {"cell": {"a": 10.586}, "sites": [["Cs", "8c", 0.25, 0.25, 0.25], ["Pt", "4a", 0, 0, 0], ["Br", "24e", 0.2353, 0, 0]], "relaxed_in": "r²SCAN+rVV10", "starting_structure": "a calculated one from the Materials Project"}, "values": {"net_doping_per_cm3": [1e+18, 1e+19, 1e+20, 1e+21], "seebeck_coefficient_microvolt_per_K": {"300 K": [-516, -320, -141, -36], "600 K": [-608, -410, -219, -67], "900 K": [-656, -460, -265, -91]}, "seebeck_coefficient_with_scattering_by_density_of_states_microvolt_per_K": {"300 K": [-462, -267, -98, -2], "600 K": [-550, -353, -164, -25], "900 K": [-600, -403, -209, -48]}, "conductivity_over_relaxation_time_1e18_per_ohm_m_s": {"300 K": [0.046, 0.46, 4.5, 32], "600 K": [0.042, 0.42, 4.0, 30], "900 K": [0.037, 0.36, 3.5, 27]}, "undoped_seebeck_coefficient_microvolt_per_K": {"900 K": -614}, "undoped_seebeck_coefficient_with_scattering_by_density_of_states_microvolt_per_K": {"900 K": -797}, "undoped_conductivity_over_relaxation_time_1e18_per_ohm_m_s": {"900 K": 0.0028}, "undoped_carriers_of_each_sign_per_cm3": {"900 K": 6.6e+16}, "fermi_level_above_the_conduction_band_bottom_eV": {"300 K": [-0.09, -0.03, 0.05, 0.25], "600 K": [-0.24, -0.12, 0.01, 0.24], "900 K": [-0.41, -0.23, -0.04, 0.22]}, "conductivity_mass_in_electron_masses": {"300 K": [0.61, 0.61, 0.63, 0.87], "600 K": [0.68, 0.68, 0.7, 0.94], "900 K": [0.77, 0.78, 0.8, 1.0]}, "seebeck_mass_in_electron_masses": {"300 K": [1.2, 1.2, 1.2, 1.2], "600 K": [1.2, 1.2, 1.2, 1.2], "900 K": [1.2, 1.2, 1.2, 1.1]}, "highest_power_factor_over_relaxation_time_1e10_W_per_m_K2_s": {"300 K": 8.9, "600 K": 22, "900 K": 31}, "doping_at_that_power_factor_per_cm3": {"300 K": 1e+20, "600 K": 2e+20, "900 K": 3e+20}, "seebeck_coefficient_at_that_power_factor_microvolt_per_K": {"300 K": -136, "600 K": -153, "900 K": -168}, "gap_of_these_bands_eV": 1.43}, "ground_state": {"method": "r²SCAN+rVV10", "program": "our DFT code", "energy_above_hull_meV_per_atom": 0, "magnetic_order": "none"}, "repeats": [{"of": "Boltzmann transport at a constant relaxation time", "report": ["It rests on VASP's bands in r²SCAN, with spin–orbit coupling. Only the bands were repeated. Any amount by which they were moved apart is set by the first code's gaps, and is unchecked. The interpolation, the sums and what is assumed of the scattering are the same for both codes.", "The bands then have a gap of 1.39 eV.", "At the same dopings, the Seebeck coefficients in μV/K are −515, −319, −141 and −36 at 300 K; −607, −409, −218 and −67 at 600 K; −655, −460, −265 and −91 at 900 K.", "Undoped, the coefficient is −588 at 900 K.", "The doped conductivities over the relaxation time, in 10¹⁸/(Ω m s), are 0.047, 0.47, 4.5 and 32 at 300 K; 0.042, 0.42, 4.0 and 30 at 600 K; 0.037, 0.36, 3.5 and 27 at 900 K."], "run_times": {"this_calculation": ["BoltzTraP2, band interpolation and Boltzmann transport (9 atoms, 14 bands, 47 irreducible k-points): 5 s on 4 vCPUs (Intel Xeon).", "BoltzTraP2, band interpolation and search for valleys (9 atoms, 14 bands, 47 irreducible k-points): 2 s on 4 vCPUs (Intel Xeon)."]}}], "notes_on_the_results": {"notes": ["The bands have a gap of 1.43 eV, against a gap of 1.48 eV without spin–orbit coupling.", "Within 0.3 eV of their bottom, the conduction bands have minima at X (3 valleys). Valleys with a barrier of under 15 meV between them count as one.", "The undoped values hang on the gap, and the coefficient above all on the assumption that electrons and holes have the same relaxation time. At 900 K they hold only for a perfect crystal, since a real one's defects can outnumber so few carriers. At 300 and 600 K the gap is too wide for the sums to give them."]}, "run_times": {"this_property": ["Our DFT code, r²SCAN single point, 2 runs (9 atoms): 6 s (3×3×3 k-mesh) and 8 s (5×5×5 k-mesh) on 4 vCPUs (AMD EPYC).", "Our DFT code, r²SCAN single point with band energies, 2 runs (9 atoms, 3×3×3 k-mesh): 7 s (bands at 5 k-points) and 8 s (bands at 21 k-points) on 4 vCPUs (AMD EPYC).", "Our DFT code, r²SCAN+SOC single point with band energies (9 atoms, 3×3×3 k-mesh, bands at 10 k-points): 14 s on 4 vCPUs (Intel Xeon).", "Our DFT code, r²SCAN+SOC single point with band energies, 2 runs (9 atoms, 3×3×3 k-mesh): 9 s (bands at 16 k-points) and 15 s (bands at 53 k-points) on 16 vCPUs (Intel Xeon).", "BoltzTraP2, band interpolation and Boltzmann transport (9 atoms, 14 bands, 47 irreducible k-points): 5 s on 4 vCPUs (Intel Xeon).", "BoltzTraP2, band interpolation and search for valleys (9 atoms, 14 bands, 47 irreducible k-points): 2 s on 4 vCPUs (Intel Xeon).", "Together these used 9.7 vCPU-minutes."]}}